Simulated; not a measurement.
{"formula": "Mg4HgS5", "space_group": "R3m", "property": "band gap under pressure", "method": {"name": "r²SCAN, from cells of slightly less and more volume with the shape and atoms relaxed, at 0 K", "program": "dft", "known_error": "In our tests of r²SCAN on nine mostly stiff crystals without moments, the gap's dE/d ln V was on average 1.0 eV from the measured one and its dE/dP 7 meV per GPa, though a soft crystal's error per GPa can be many times that."}, "notes": ["The slopes leave out spin–orbit coupling, which can change them.", "The remaining notes are on the crystal's structure and ground state.", "The gap in r²SCAN is typically 20 to 30% too narrow, by our tests."], "structure": {"cell": {"a": 4.044, "c": 49.432}, "sites": [["Mg", "3a", 0, 0, 0], ["Mg", "3a", 0, 0, 0.1969], ["Mg", "3a", 0, 0, 0.3988], ["Mg", "3a", 0, 0, 0.7978], ["Hg", "3a", 0, 0, 0.597], ["S", "3a", 0, 0, 0.1472], ["S", "3a", 0, 0, 0.3492], ["S", "3a", 0, 0, 0.5454], ["S", "3a", 0, 0, 0.7482], ["S", "3a", 0, 0, 0.9505]], "relaxed_in": "r²SCAN", "starting_structure": "a calculated one from the Alexandria database"}, "values": {"gap_slope_with_pressure_meV_per_GPa": 41.9, "gap_slope_with_log_volume_eV": -2.49, "least_direct_gap_slope_with_log_volume_eV": -2.49, "hydrostatic_bulk_modulus_GPa": 59.4}, "ground_state": {"method": "r²SCAN", "program": "dft", "energy_above_hull_meV_per_atom": 38, "band_gap_eV": 1.72, "band_gap_with_spin_orbit_eV": 1.69, "magnetic_order": "none"}, "notes_on_the_results": {"notes": ["With 2% less and more volume (steps of 0.02 in ln V), and the shape and atoms relaxed, the pressure changes by +1.24 and −1.14 GPa, which is a bulk modulus of 59.4 GPa. Each 1% of volume changes a by 0.34% and c by 0.33%.", "The r²SCAN gap changes by +50 meV when squeezed and by −50 meV when stretched, so dE/d ln V is −2.49 eV and dE/dP is 41.9 meV per GPa.", "The gap stays direct, so the least direct gap has nearly the same slope."]}, "run_times": {"this_property": ["r²SCAN relaxation in a fixed cell, 5 runs (10 atoms, 196 k-points): from 8 s (2 steps) to 12 s (5 steps) on 16 vCPUs (AMD EPYC), summing to 49 s.", "r²SCAN single point with band energies, 3 runs (10 atoms, 49 k-points, bands at 25 k-points): 11 s each on 4 vCPUs (AMD EPYC), summing to 33 s.", "Together these used 15 vCPU-minutes."]}}